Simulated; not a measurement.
{"formula": "Ba2PtIrN2", "space_group": "Pmmm", "property": "phonon-limited electrical resistivity", "method": {"name": "Harmonic phonons and their coupling to the electrons by linear response in r²SCAN, without spin–orbit coupling, and then the Boltzmann equation, whose result our own script scales to the converged plasma energy", "program": "dft", "known_error": "In our tests it gave 0.35 to 1.6 times the measured resistivities of 37 compounds, and typically 0.85 times."}, "notes": ["The mesh of phonons stands for a supercell 11 Å wide. The electrons' smearing of 0.4 eV, with which the phonons were calculated, can hide a weak charge-density wave. For the sums over the Fermi surface, the phonons and their coupling were interpolated onto a much denser mesh.", "The resistivity that is given without an axis is the inverse of the conductivity's mean over directions, the mean free path is a mean too, and the plasma energy a root mean square.", "Spin–orbit coupling is left out, which may matter with Pt and Ir.", "In our tests on 20 superconductors, λ in r²SCAN was typically 1.5 times the value inferred from experiment."], "caution": "The crystal's structure or ground state is in some doubt; see the notes after the results.", "structure": {"cell": {"a": 3.786, "b": 3.844, "c": 8.588}, "sites": [["Ba", "2q", 0, 0, 0.2539], ["Pt", "1f", 0.5, 0.5, 0], ["Ir", "1h", 0.5, 0.5, 0.5], ["N", "1b", 0.5, 0, 0], ["N", "1g", 0, 0.5, 0.5]], "relaxed_in": "r²SCAN", "starting_structure": "a calculated one from the Open Quantum Materials Database"}, "values": {"resistivity_300K_microohm_cm": 5.4, "resistivity_by_axis_300K_microohm_cm": {"a": 3.5, "b": 4.1, "c": 40}, "resistivity_rise_300K_percent_per_K": 0.45, "resistivity_77K_microohm_cm": 0.76, "resistivity_of_8nm_wire_along_best_of_three_axes_300K_microohm_cm": 5.6, "current_weighted_mean_free_path_300K_nm": 33, "drude_lifetime_300K_fs": 41, "electronic_thermal_conductivity_by_wiedemann_franz_300K_W_per_m_K": 140, "plasma_energy_eV": 4.7, "plasma_energy_by_axis_eV": {"a": 5.9, "b": 5.4, "c": 1.7}, "root_mean_square_fermi_speed_1e6_m_per_s": 0.78, "states_of_both_spins_at_fermi_level_per_eV_per_atom": 0.29, "electron_phonon_coupling_lambda": 0.11, "transport_electron_phonon_coupling": 0.14, "phonon_energy_below_which_half_of_the_transport_coupling_lies_meV": 22, "phonon_energy_below_which_half_of_the_resistivity_at_77K_lies_meV": 12}, "ground_state": {"method": "r²SCAN", "program": "dft", "energy_above_hull_meV_per_atom": 57, "magnetic_order": "none"}, "notes_on_the_results": {"notes": ["In μΩ cm, the resistivity is 1207 times the transport coupling, λ_tr, over the square of the plasma energy in eV, times 0.77 for how fully 300 K excites the phonons, and times 0.93 for the rest: the current favours the states that scatter least, and the bands change within kT of the Fermi level. The rise with temperature and the value at 77 K are by Ziman's formula, which at 77 K lay 10 to 80% above the full Boltzmann equation in our tests.", "The wire is a square one along a, the best of three directions at right angles, whose walls scatter every electron diffusely. Wires in other directions may differ: in our two tests on cubic metals, they gave up to 7% more in NiAl, and about twice as much in ReO₃.", "The mean free path isn't scaled to the converged plasma energy, and its convergence with the mesh for the Fermi surface wasn't checked. With an eighth of the points on the mesh for the Fermi surface, the resistivity comes out 1% lower, and the wire's differs by 1%. The full mesh's density of states is within 3% of the converged one. The phonons' own mesh wasn't refined. At q = (0, 0, 0.5), q = (0, 0.5, 0), q = (0, 0.5, 0.5), q = (0.5, 0, 0.5), q = (0.5, 0.5, 0) and q = (0.5, 0.5, 0.5) in the reciprocal axes of the cell that is given, where a distortion would double the primitive cell, the phonons are merely interpolated, so an instability there could be missed.", "The remaining notes are on the crystal's structure and ground state.", "The crystal lies 57 meV per atom above another structure of this formula, one from our own calculations in space group I4/mmm."]}, "run_times": {"this_property": ["r²SCAN single point, 2 runs (6 atoms): 10 s (72 k-points) and 27 s (648 k-points) on 4 vCPUs (Intel Xeon).", "r²SCAN relaxation (6 atoms, 294 k-points, 2 steps): 20 s on 4 vCPUs (Intel Xeon).", "r²SCAN DFPT electron–phonon coupling with its ground state, Boltzmann resistivity and Eliashberg equations (6 atoms, 324 k-points, 12-point q-mesh, 6,144-point fine k- and q-mesh): 25 min on 60 vCPUs (Intel Xeon).", "Together these used 25 vCPU-hours."]}}